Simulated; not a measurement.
{"material": "amorphous Ta₇₃Ti₂₇ oxide", "nominal_atomic_percent": {"O": 70.28, "Ta": 21.69, "Ti": 8.02}, "how_its_cells_were_made": "The learned potential PET-MAD-S 1.6 cooled 6 melts of about 101 atoms (starting temperature 4000 to 4400 K) at 88 to 96 K/ps, with its pressure corrected to DFT's, to 45% of their starting temperature, and then to 300 K in a few ps. VASP, in r²SCAN+rVV10 without spin, then relaxed each glass's atoms and volume at 0 K. Springs kept the hot anions from pairing. So fast a quench leaves more disorder than a real glass has, and the composition may really crystallise or unmix.", "cells": 6, "density": {"method": "The volume that VASP's r²SCAN+rVV10 gave after the learned potential's quench.", "known_error": "It was 4% from the measured density (root mean square) in 45 oxide glasses and dense films.", "g_per_cm3": 6.79}, "thermal_conductivity": {"method": "Calculated by the harmonic theory of Allen and Feldman, in r²SCAN+rVV10 without spin, by our plane-wave PAW DFT code. That relaxed each cell's atoms again at its volume, to 0.003 eV/Å, and found its force constants by perturbation theory, at 500 eV and Γ. They were interpolated to 4×4×4 wavevectors, with the long-ranged forces of the Born charges. A mode's diffusivity sums its couplings to the others by the heat flux, and we gave that sum's delta function a Gaussian's standard deviation of 1.1 meV, which is four spacings of the lower half of the modes. The modes have Bose–Einstein statistics, and the structure is frozen at every temperature. Anharmonicity, the long free paths of sound waves, any electrons' heat and a film's interfaces are left out.", "known_error": "It usually reads low, and it failed its check on films. For about 55 bulk oxide glasses at room temperature, it gave a median 0.8 of the measured value, and 0.65 to 1.1 for eight in ten. About a quarter of those were measured as diffusivities, which we multiplied by our own heat capacities. For 19 oxide and nitride films the median was 0.8 too, but that range was 0.5 to 1.6, and it predicted the changes between one laboratory's films no better than assuming none. In–Zn and In–Ga–Zn oxides read 0.45 to 0.75, and no oxide of Hf or Zr could be checked. Other temperatures are nearly unchecked, and the cold values can be much lower still, as Si₃N₄'s was at 100 K.", "numerical_tests": "In tests on three to fourteen oxide cells each, other k-points, a higher cutoff or HSE06 moved the value at 300 K by under 2%. Twice the atoms moved Al₂O₃'s by 2%, and SiO₂'s by −1 ± 8%. VASP's force constants, with our own sum, agreed within 3% in two cells.", "cautions": ["Some of these results are doubtful; see the notes after them."], "at_300_k_w_per_m_k": 0.762, "its_standard_error_over_the_cells": 0.03, "by_cell_at_300_k_w_per_m_k": {"1": 0.663, "2": 0.838, "3": 0.786, "4": 0.66, "5": 0.82, "6": 0.807}, "thermal_diffusivity_at_300_k_mm2_per_s": 0.333, "by_temperature_w_per_m_k": {"100 K": 0.383, "150 K": 0.526, "200 K": 0.629, "250 K": 0.705, "300 K": 0.762, "400 K": 0.838, "500 K": 0.882, "600 K": 0.91}, "notes_on_the_results": {"cautions": ["In cells 1, 2 and 4, some interpolated modes away from Γ are imaginary, and are left out."]}}, "minimum_thermal_conductivity": {"method": "Cahill and Pohl's formula, for comparison, with the speeds of sound from Voigt's averages of VASP's r²SCAN+rVV10 elastic constants. For those a learned potential proposed how the ions follow a strain.", "known_error": "For about 75 oxides and nitrides, the value at 300 K was a median 1.0 times the measured one, and 0.7 to 1.6 for eight in ten. Such cells' Young's moduli average about a fifth under the measured ones, so the speeds are probably a tenth low.", "longitudinal_and_transverse_speeds_km_per_s": [4.38, 2.36], "at_300_k_w_per_m_k": 0.83, "at_high_temperature_w_per_m_k": 0.91}, "thermodynamics": {"method": "Our harmonic sums over the same r²SCAN+rVV10 modes of our DFT code, at constant volume.", "known_error": "They weren't checked against measurements. They leave out anharmonicity, expansion, the glass transition and the configurational entropy.", "heat_capacity_j_per_g_k": {"100 K": 0.141, "150 K": 0.211, "200 K": 0.265, "250 K": 0.306, "300 K": 0.337, "400 K": 0.378, "500 K": 0.402, "600 K": 0.417}, "vibrational_entropy_at_300_k_j_per_k_and_mole_of_atoms": 19.7, "zero_point_energy_mev_per_atom": 72.3}, "vibrations": {"method": "Our sums over the same harmonic r²SCAN+rVV10 modes and Allen–Feldman diffusivities of our DFT code, with the cells pooled. A participation ratio is 1 where all atoms share a mode's energy equally.", "known_error": "They weren't checked against measurements. In four cells of various glasses, VASP's wavenumbers agreed within about 5 cm⁻¹ (root mean square). So small a cell describes the lowest band poorly, and overstates a localised mode's participation ratio.", "columns": ["per cent of the modes", "their mean diffusivity in mm²/s", "per cent of the conductivity at 300 K", "their mean participation ratio at Γ", "per cent of the infrared intensity at Γ, by the Born charges of every cell"], "by_wavenumber_per_cm": {"0 to 100": [9.9, 0.543, 21.8, 0.24, 0.8], "100 to 200": [17.1, 0.355, 23.7, 0.38, 5.5], "200 to 300": [16.9, 0.328, 20.0, 0.42, 12.4], "300 to 400": [14.5, 0.3, 14.1, 0.38, 14.0], "400 to 500": [12.6, 0.219, 7.8, 0.29, 12.6], "500 to 600": [7.6, 0.206, 3.7, 0.2, 15.9], "600 to 700": [8.9, 0.256, 4.4, 0.22, 24.8], "700 to 800": [3.8, 0.244, 1.5, 0.19, 7.8], "800 to 900": [4.2, 0.411, 2.0, 0.24, 4.2], "900 to 1000": [4.0, 0.258, 1.0, 0.15, 1.9], "1000 to 1100": [0.6, 0.08, 0.0, 0.1, 0.2]}}, "dielectric_response": {"method": "Perturbation theory in r²SCAN+rVV10 by our DFT code, on a shifted 2×2×2 mesh, with the ions' part from the harmonic modes at Γ. One soft mode can dominate that part in a cell, so these are medians over every cell.", "known_error": "These weren't themselves checked against measurements. In 356 oxide cells both constants were a median 2% above those of a method in VASP, whose static constant erred by about 25% against measured oxides. That one was 1.6 to 1.8 times too high for five of nine films with much La or Zr, and only 0.4 to 0.6 of the four highest measured constants, those of Nb₂O₅, SrTa₂O₆, LaLuO₃ and a bismuth borate.", "electronic_dielectric_constant": 4.64, "static_dielectric_constant": 23.1, "mean_born_charges_e": {"O": -2.6, "Ta": 6.39, "Ti": 5.3}}, "run_times": ["r²SCAN+rVV10 relaxation, perturbation theory with a field and Allen–Feldman sums in our DFT code, 6 runs (101 atoms): 521 to 720 s each on 16 vCPUs (AMD EPYC)."]}